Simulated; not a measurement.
{"formula": "K2HgCl4·H2O", "space_group": "Pbam", "property": "elastic stiffness", "method": {"name": "r²SCAN, from the stresses under strains of about 1% with the atoms relaxed, at 0 K", "program": "dft", "known_error": "In our tests of r²SCAN on semiconductors and insulators without moments, the bulk modulus was typically 6% from the measured one (167 crystals), and the shear modulus 4%, mostly too high (57)."}, "notes": ["The constants are the independent ones, in Voigt's notation, with x along a and y in the plane of a and b.", "The first three moduli are a polycrystal's, as Hill's means of Reuss's and Voigt's bounds, and they give the sound speeds and the Debye temperature. The hydrostatic bulk modulus is a single crystal's, in the limit of zero pressure. The minimum conductivity is Cahill's estimate of what vibrations alone would carry in the same solid fully disordered, at high temperature, and isn't the crystal's.", "An elastically stable crystal can still have unstable vibrations.", "The values leave out spin–orbit coupling.", "The remaining notes are on the crystal's structure and ground state.", "The gap in r²SCAN is typically 20 to 30% too narrow, by our tests."], "values": {"bulk_modulus_GPa": 18.2, "shear_modulus_GPa": 8.5, "young_modulus_GPa": 22.1, "poisson_ratio": 0.3, "elastically_stable": true, "elastic_constants_GPa": {"C11": 29.1, "C12": 11.8, "C13": 12.2, "C22": 35.8, "C23": 14.1, "C33": 24.7, "C44": 8.1, "C55": 7.9, "C66": 10.0}, "density_g_per_cm3": 3.41, "hydrostatic_bulk_modulus_GPa": 18.1, "bulk_modulus_bounds_GPa": [18.1, 18.4], "shear_modulus_bounds_GPa": [8.4, 8.6], "universal_anisotropy_index": 0.14, "bulk_over_shear_modulus": 2.14, "young_moduli_along_x_y_z_GPa": [22.2, 26.7, 16.9], "linear_compressibilities_along_x_y_z_per_TPa": [19.4, 12.1, 24.0], "longitudinal_sound_speed_km_per_s": 2.95, "transverse_sound_speed_km_per_s": 1.58, "mean_sound_speed_km_per_s": 1.77, "debye_temperature_K": 190, "minimum_lattice_thermal_conductivity_W_per_m_K": 0.44}, "structure": {"cell": {"a": 8.25, "b": 11.718, "c": 8.847}, "sites": [["K", "4g", 0.0807, 0.3436, 0], ["K", "4h", 0.1028, 0.3068, 0.5], ["Hg", "4e", 0, 0, 0.2304], ["O", "4f", 0, 0.5, 0.2317], ["H", "8i", 0.0879, 0.5232, 0.2983], ["Cl", "4g", 0.2041, 0.0764, 0], ["Cl", "4h", 0.2494, 0.0602, 0.5], ["Cl", "8i", 0.1189, 0.8119, 0.2527]], "relaxed_in": "r²SCAN", "starting_structure": "a measured one from the Crystallography Open Database"}, "ground_state": {"method": "r²SCAN", "program": "dft", "energy_above_hull_meV_per_atom": 0, "magnetic_order": "none"}, "run_times": {"this_property": ["r²SCAN relaxation in a fixed cell for the elastic constants, 7 runs (40 atoms, 24 k-points): from 24 s (6 steps) to 68 s (7 steps) on 16 vCPUs, summing to 5.0 min."]}}